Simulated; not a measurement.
{"material": "anatase TiO₂ with 2 La for Ti and 2 F for O in 8 formula units, in the lowest arrangement found, stress-free", "wanted": "its permittivity, soft modes and gap, as a capacitor's dielectric", "series": ["anatase TiO₂ with 2 M for Ti and 2 F for O in 8 formula units, in the lowest arrangement found, stress-free: M changes", "anatase TiO₂ with 2 La for Ti in 8 formula units, made neutral, in the lowest arrangement found, stress-free: what makes it neutral changes", "anatase TiO₂ with n times 1 La for Ti and 1 F for O, in the lowest arrangement found, stress-free: the share changes"], "method": "Plane-wave PAW DFT in VASP 6.6.1 (a patched build, r10), at 0 K and without spin, in a neutral periodic cell, Ti₆La₂O₁₄F₂. It has a cutoff of 600 eV, mostly the GW potentials, a correction for Pulay stress, and 8 k-points, moved a quarter of a step off Γ. The learned potential PET-MAD relaxed all 90 distinct arrangements of the added and missing atoms. It then searched for distortions from 222 shaken starts, and PBEsol relaxed its lowest minimum. The arrangements had two searches, of which the second and longer favoured symmetric ones, and replaced the first only if PBEsol put it 3 meV per formula unit lower. Each functional relaxed the atoms and the lattice itself, and went on downhill wherever a vibration at Γ was unstable, alone or with a strain, whose stiffness was taken from the learned potential. So only distortions with this cell's period were tried. Force constants are by central differences: along all 69 directions in PBEsol, and along the soft and polar ones (13 in r²SCAN+rVV10 and 16 in the LDA) in the others, with PBEsol's between the rest. Optical permittivities and Born charges are by perturbation theory, which VASP doesn't have for meta-GGAs. So each permittivity that is labelled r²SCAN+rVV10 has that functional's structure and forces, but PBEsol's optical part and Born charges on that structure. For fields of 1 MV/cm, the atoms are relaxed at fixed strain under the field's forces on their zero-field Born charges, with the symmetry that the field leaves. Gaps are on a finer mesh through Γ. A hybrid's is for the r²SCAN+rVV10 structure, as PBEsol's gap there plus the hybrid's change from it on a coarse mesh. The dielectric-dependent hybrid is PBE0 with its share of exact exchange set to 1 over PBEsol's mean optical permittivity there.", "definitions": "Permittivities are relative and at fixed strain, for one domain with classical ions at 0 K, and have no part from moving walls, hopping defects or carriers. a, b and c are the conventional axes of the ideal anatase structure, as this cell deforms them. Where it shears them, values along a, b and c are along the three perpendicular directions that lie nearest to them. A mean is a third of the trace. A numerical range is for every force constant being 0.1 eV/Å² stiffer or softer, and a permittivity is given as over a value where a direction that carries a dipole is too flat to resolve. The permittivity between two fields is the change in electric displacement over the change in field, each applied to the relaxed cell. An axis's soft mode is the lowest transverse vibration that gives at least a tenth of the ions' permittivity along it, or else the one that gives most. Where several give about a tenth, a slight change in the forces can change which that is. A negative frequency is an imaginary one. A polar distortion is one that allows a polarisation which the ions on their ideal sites wouldn't, and may be only a dopant's off-centring. Shifts are from the nearest ideal sites, less the anions' mean shift. Their polarisation has no part from the electrons, and includes that of the atoms that move around a dopant or vacancy, which isn't ferroelectricity. Space groups hold within 0.012 Å, and coordinations are Hoppe's effective ones. A cell's framework is the bonds of the cations on Ti's sites, up to 1.3 times each one's mean length. The cell counts as its phase while it keeps most of the ideal framework's bonds, gains few others, and keeps roughly its shape, so it may be tilted, distorted, or rebuilt around a dopant.", "known_errors": ["Against measurements, where the first method is judged by marks that were set beforehand. In these checks alone, a cell with any polar distortion counts as having a 1/ε of 0, since none of the measured crystals is ferroelectric.", "1/ε of rutile, anatase, SnO₂ and GeO₂ at room temperature, in r²SCAN+rVV10, PBEsol and the LDA: 7 values are off by a mean 27%, 31% and 21%, or with signs −23%, −31% and −19% (mark 20%). That misses.", "1/ε of rutile, titanates and BaZrO₃ under 50 K, in r²SCAN+rVV10, PBEsol and the LDA: 6 values are off by a mean 32%, 49% and 31%, or with signs −27%, −49% and −2.7% (mark 20%). That misses.", "1/ε between undoped oxides or their axes, in r²SCAN+rVV10, PBEsol and the LDA: 20 changes are off by 23%, 24% and 26% of their mean size (mark 50%); the sign is right in 20, 20 and 20 of 20 (mark 80%). That passes. Scored again afterwards, with each polar cell's own permittivity: 20 changes are off by 24%, 26% and 26% of their mean size; the sign is right in 20, 19 and 20 of 20.", "1/ε with doping or alloying, in rutile, perovskites and MgO, where Al in rutile has only a sign, in r²SCAN+rVV10, PBEsol and the LDA: 7 changes are off by 132%, 122% and 136% of their mean size (mark 50%); the sign is right in 8, 5 and 7 of 10 (mark 80%). That misses. Scored again afterwards, with each polar cell's own permittivity: 7 changes are off by 62%, 72% and 63% of their mean size; the sign is right in 8, 6 and 7 of 10.", "SrTiO₃'s permittivity between ±1 MV/cm at room temperature, from a fit that is probably extrapolated, and which of two directions in rutile a field lowers more, in r²SCAN+rVV10, PBEsol and the LDA: 1 value is off by 39%, 54% and 17%, or with signs 39%, 54% and 17% (mark 30%); the sign is right in 1, 1 and 1 of 1 (mark 100%). That misses.", "Undoped oxides' soft modes at room temperature, in r²SCAN+rVV10, PBEsol and the LDA: 11 values are off by a mean 17%, 27% and 15%, or with signs −14%, −27% and −9% (mark 15%). That misses.", "Undoped oxides' lattice constants at room temperature, in r²SCAN+rVV10, PBEsol and the LDA: 12 values are off by a mean 0.2%, 0.3% and 1.2%, or with signs −0.2%, −0.3% and −1.2% (mark 0.5%). That passes.", "Undoped oxides' optical permittivity, which for the first method is PBEsol's on its structure, in r²SCAN+rVV10, PBEsol and the LDA: 7 values are off by a mean 15%, 16% and 15%, or with signs 15%, 16% and 15% (mark 10%). That misses.", "Undoped oxides' gaps, mostly optical ones, in HSE06, the dielectric-dependent hybrid, r²SCAN+rVV10, PBEsol and the LDA: 18 values are off by a mean 8%, 6%, 29%, 42% and 40%, or with signs −2.6%, 3.0%, −29%, −42% and −40% (mark 10%); 11 changes are off by 38%, 20%, 38%, 48% and 43% of their mean size (mark 50%); the sign is right in 10, 11, 10, 9 and 10 of 11 (mark 80%). That passes.", "A ferroelectric cell's permittivity is that of one frozen domain. So a dopant or strain that makes it more polar can lower it here, and yet raise it at room temperature, by bringing the Curie point nearer. No such permittivity has a check against measurements.", "A finer k-mesh moved a soft mode's force constant by up to 0.1 eV/Å² in rutile, anatase and SrTiO₃, which is about 3% of a permittivity of 100, and 30% of one of 1,000. Equivalent axes can differ by as much. Four cases were repeated whole on finer meshes, which moved their gaps by under 1%.", "In the first 63 repeats in Quantum ESPRESSO, with other potentials, PBEsol's 1/ε differed by a median 3%. Soft crystals differed more: KTaO₃'s permittivity was about 330 here and 2,500 there, and BaO's 109 and 75.", "A doped cell is one arrangement, and not an average over them. So the arrangement, and the cell's shape, can decide the sign of a change, and of a trend with the share.", "The learned potential slightly favours polar forms. Of the first 135 cells that were searched again from another seed, two ended lower, by 1 and 4 meV per formula unit. "], "doubts": ["Some of these results are doubtful; see the notes after them."], "static_permittivity_along_a_b_c": {"r²SCAN+rVV10": [59.0, 55.6, 57.4], "PBEsol": [69.8, 34.8, 36.8], "LDA": [55.8, 29.0, 29.4]}, "mean_static_permittivity": {"r²SCAN+rVV10": 57.3, "PBEsol": 47.1, "LDA": 38.1}, "principal_static_permittivities": {"r²SCAN+rVV10": [20.3, 58.4, 93.2], "PBEsol": [21.2, 49.3, 70.9], "LDA": [20.1, 38.3, 55.9]}, "optical_permittivity_along_a_b_c": {"PBEsol on the r²SCAN+rVV10 structure": [5.61, 5.08, 5.38], "PBEsol": [5.61, 5.1, 5.41], "LDA": [5.66, 5.15, 5.48]}, "along a (the most polarisable axis in PBEsol)": {"static_permittivity's_numerical_range": {"r²SCAN+rVV10": [55.9, 63.3], "PBEsol": [65.2, 76.7], "LDA": [52.3, 61.7]}, "permittivity_between_fields_of_±1_MV_per_cm": {"r²SCAN+rVV10": 57.2, "PBEsol": 66.5, "LDA": 54.5}, "polarisation_gained_in_each_field_uC_per_cm2": {"r²SCAN+rVV10": [4.98, 4.98], "PBEsol": [5.8, 5.8], "LDA": [4.74, 4.74]}, "energy_stored_in_each_field_J_per_cm3": {"r²SCAN+rVV10": [2.45, 2.45], "PBEsol": [2.81, 2.81], "LDA": [2.33, 2.33]}}, "soft_mode_along_a_b_c_per_cm": {"r²SCAN+rVV10": [82, 23, 23], "PBEsol": [79, 39, 39], "LDA": [77, 154, 194]}, "its_share_of_the_ions'_permittivity": {"r²SCAN+rVV10": [0.26, 0.5, 0.5], "PBEsol": [0.38, 0.12, 0.12], "LDA": [0.33, 0.15, 0.26]}, "the_cell's_lowest_and_highest_optical_vibration_per_cm": {"PBEsol": [39, 810]}, "gap_eV": {"r²SCAN+rVV10": 2.85, "PBEsol": 2.45, "LDA": 2.46, "HSE06": 4.03, "dielectric-dependent hybrid": 4.18}, "dielectric-dependent_hybrid's_share_of_exact_exchange": 0.187, "space_group": {"r²SCAN+rVV10": "P-1", "PBEsol": "P-1", "LDA": "P-1"}, "a_b_c_A": {"r²SCAN+rVV10": [3.779, 3.741, 11.052], "PBEsol": [3.787, 3.734, 10.987], "LDA": [3.757, 3.695, 10.891]}, "angles_deg": {"r²SCAN+rVV10": [81.9, 88.3, 91.1], "PBEsol": [82.1, 88.6, 91.0], "LDA": [82.1, 88.3, 90.7]}, "volume_per_formula_unit_A3": {"r²SCAN+rVV10": 38.65, "PBEsol": 38.45, "LDA": 37.42}, "mean_polar_shift_of_Ti_along_a_b_c_A": {"r²SCAN+rVV10": [0.0, 0.0, 0.0], "PBEsol": [0.0, 0.0, 0.0], "LDA": [0.0, 0.0, 0.0]}, "what_explains_them_in_r²SCAN+rVV10": {"by_element": {"Ti": {"mean_bond_A": 1.906, "shortest_bond_A": 1.812, "coordination": 5.3, "largest_shift_A": 0.54, "mean_PBEsol_born_charge_along_a_b_c_e": [6.03, 5.66, 5.57]}, "La": {"mean_bond_A": 2.442, "shortest_bond_A": 2.34, "coordination": 6.8, "largest_shift_A": 0.65, "mean_PBEsol_born_charge_along_a_b_c_e": [4.46, 4.12, 4.55]}, "O": {"largest_shift_A": 1.14, "mean_PBEsol_born_charge_along_a_b_c_e": [-3.1, -2.51, -2.92]}, "F": {"largest_shift_A": 0.93, "mean_PBEsol_born_charge_along_a_b_c_e": [-0.89, -3.56, -0.84]}}, "framework's_bonds": {"ideal": 48, "lost": 2, "new": 2}, "valence_edge": {"over_the_mean_potential_at_the_oxygen_cores_eV": 122.03, "elements'_shares": {"O": 0.92, "F": 0.05}}, "conduction_edge": {"over_the_mean_potential_at_the_oxygen_cores_eV": 124.88, "elements'_shares": {"Ti": 0.98}}}, "changes": {"from": "anatase TiO₂, stress-free", "1000 over the mean static permittivity": {"r²SCAN+rVV10": -3.6, "PBEsol": 1.9, "LDA": 3.9, "methods_agree_on_the_sign": "no"}, "the permittivity between fields of ±1 MV/cm along the most polarisable axis": {"r²SCAN+rVV10": -0.1, "PBEsol": 3.9, "LDA": 1.4, "methods_agree_on_the_sign": "too close to tell"}, "the gap, in eV": {"r²SCAN+rVV10": 0.3, "PBEsol": 0.31, "LDA": 0.35, "HSE06": 0.34, "dielectric-dependent hybrid": 0.68, "methods_agree_on_the_sign": "yes"}}, "second_code": {"method": "PBEsol in Quantum ESPRESSO 7.5, with PseudoDojo's norm-conserving potentials at 100 Ry, on VASP's PBEsol structure and k-points. It has its own optical permittivity, Born charges and forces, with the ions free only along VASP's responses to fields. A negative inverse means that this structure is unstable there.", "1000_over_each_principal_static_permittivity": {"VASP": [14.1, 20.3, 47.2], "Quantum ESPRESSO": [15.2, 20.5, 47.8]}, "mean_optical_permittivity": {"VASP": 5.37, "Quantum ESPRESSO": 5.32}, "its_pressure_less_VASP's_GPa": -0.4}, "r²SCAN+rVV10_structure": {"cell_A": [[3.738, 3.691, 0.345], [3.818, -3.768, -0.224], [-0.149, -0.718, -11.028]], "fractional_positions": {"Ti": "0.9669 0.5276 0.5127; 0.4811 0.0042 0.5196; 0.1727 0.3185 0.2391; 0.0773 0.9315 0.0109; 0.2831 0.7224 0.7373; 0.7689 0.2458 0.7304", "La": "0.6722 0.8438 0.2494; 0.5778 0.4062 0.0006", "O": "0.9929 0.4986 0.3430; 0.9956 0.5115 0.6986; 0.3623 0.0898 0.3477; 0.3510 0.0798 0.0965; 0.5399 0.9666 0.7010; 0.8990 0.1702 0.1535; 0.2544 0.7385 0.5514; 0.2571 0.7514 0.9070; 0.5172 0.4546 0.7777; 0.7101 0.2834 0.5490; 0.8664 0.7043 0.0735; 0.7328 0.7954 0.4723; 0.8877 0.1602 0.9023; 0.3836 0.5457 0.1765", "F": "0.0401 0.0039 0.7118; 0.2099 0.2461 0.5382"}}, "notes_on_the_results": {"doubts": ["The anatase cell is partly rebuilt, since its framework has 2 bonds that the ideal phase lacks."]}, "run_times": ["a search with the learned potential PET-MAD (24 atoms): 280 s on 16 vCPUs (AMD EPYC).", "a search with the learned potential PET-MAD (24 atoms): 322 s on 32 vCPUs (AMD EPYC).", "PBEsol permittivity and Born charges by perturbation theory in Quantum ESPRESSO (24 atoms): 2,251 s on 16 vCPUs (AMD EPYC).", "PBEsol forces on displaced atoms in Quantum ESPRESSO, 3 runs (24 atoms): 256 to 488 s each on 16 vCPUs (AMD EPYC, Intel Xeon)."]}